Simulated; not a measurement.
{"formula": "KBi", "space_group": "P2_1/c", "property": "Bader charges", "method": {"name": "r²SCAN+rVV10, with Bader's analysis of the density", "program": "our DFT code", "known_error": "In our tests on over 100 crystals, our DFT code's and VASP's mean charges of an element differed by 0.01 e in the median, and by about 0.3 e at most, in perchlorates, where our DFT code's match a calculation with all the electrons."}, "notes": ["A Bader charge is not an oxidation state: in a salt it's usually smaller, and in an alloy it also counts how the atoms share the space.", "Our own script averages the atoms' charges, and gives any maximum of the density on a bond between two like atoms of a non-metal or metalloid to those atoms.", "The values leave out spin–orbit coupling.", "The remaining notes are on the crystal's structure and ground state.", "The ground state's band edges weren't searched for again with spin–orbit coupling, so its gap with that may be too wide. The ground state's two gaps alone don't show whether spin–orbit coupling has inverted the bands.", "Without spin–orbit coupling, the gap in r²SCAN+rVV10 of a compound of Pb, Bi or Po can be far wider than the real one, as it is in PbTe and Bi₂Te₃.", "With spin–orbit coupling a gap in r²SCAN+rVV10 is usually too narrow, unless the bands are inverted, so it needn't be nearer the real one than the gap without."], "structure": {"cell": {"a": 14.228, "b": 7.226, "c": 13.425, "beta": 113.77}, "sites": [["K", "4e", 0.1035, 0.2002, 0.4634], ["K", "4e", 0.1538, 0.5737, 0.6902], ["K", "4e", 0.3483, 0.6267, 0.0529], ["K", "4e", 0.3832, 0.133, 0.8566], ["Bi", "4e", 0.0808, 0.7044, 0.3894], ["Bi", "4e", 0.1102, 0.0669, 0.7286], ["Bi", "4e", 0.3862, 0.1154, 0.1277], ["Bi", "4e", 0.4244, 0.6463, 0.8175]], "relaxed_in": "r²SCAN+rVV10", "starting_structure": "a calculated one from the Materials Project"}, "values": {"mean_charges_e": {"K": 0.75, "Bi": -0.75}, "mean_basin_volumes_Å3": {"K": 24.4, "Bi": 54.5}}, "ground_state": {"method": "r²SCAN+rVV10", "program": "our DFT code", "energy_above_hull_meV_per_atom": 0, "magnetic_order": "none"}, "run_times": {"this_property": ["Our DFT code, r²SCAN+rVV10 single point with Bader charges (32 atoms, 32 k-points): 86 s on 16 vCPUs (Intel Xeon)."]}}